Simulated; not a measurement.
{"formula": "Ba2NpNbO6", "space_group": "C2/m", "property": "relaxed structure and formation energy", "method": {"name": "r²SCAN+U (U = 1 eV on Np)", "program": "dft", "known_error": "On 18 oxides and halides of Np and Pu in our tests, each left out of the fit of its elements' energies, it missed measured formation enthalpies by 0.04 eV per atom on average, but, partly against estimated enthalpies, it put some halides 0.05 to 0.27 too low."}, "notes": ["A learned potential took the relaxation's first steps, and DFT finished it. No distortion of lower symmetry was looked for, except any that an order of spins or orbitals brings, so the crystal may be unstable against one.", "The values with spin–orbit coupling rest on a further run, with no atom moved and the spins started along c. All the others leave it out.", "The hull is built from a list of measured and predicted phases of these elements, in the same method. Most of those were relaxed by a learned potential and then loosely by DFT, which in a few left the potential's cell as it was.", "The energies of the metals with a U, and of O₂, F₂ and Cl₂, each have a shift that is fitted to measured formation enthalpies.", "A label such as O1 counts that element's sites, in the structure's order.", "The formation energy is relative to bcc Ba, Np's fitted energy, bcc Nb and O₂'s fitted energy.", "Our list of phases has no other structure of this formula, so none was compared.", "The moments on neptunium are the spins alone, without the orbital moment, which opposes the spin and is usually as large or larger. The real moments on neptunium, and their order, may be quite different, or they may vanish.", "Neptunium has no stable isotope, so this crystal is radioactive.", "Its gap is called direct or indirect in the zone of the magnetic cell, which is twice as large as the crystal's primitive cell and folds its bands.", "The formation energy isn't corrected for spin–orbit coupling.", "In our tests on NpO₂ and PuO₂, the gap in r²SCAN+U was 0.9 to 1.4 eV too narrow (against the measured gaps in McCleskey et al., J. Appl. Phys. 113, 013515, 2013).", "With spin–orbit coupling a gap in r²SCAN+U is usually too narrow, so it needn't be nearer the real one than the gap without.", "r²SCAN+U can choose the wrong magnetic order, or give one to a crystal that really has none."], "caution": "Some of these results are doubtful; see the notes after them.", "values": {"formation_energy_eV_per_atom": -3.299, "energy_above_hull_meV_per_atom": 25, "band_gap_eV": 0.64, "gap_is_direct": false, "least_direct_gap_eV": 0.7, "density_g_per_cm3": 7.34, "volume_Å3_per_atom": 15.85, "magnetic_order": "antiferromagnetic", "kind_of_order_is_decided_in_this_method": true, "net_moment_μB_per_formula_unit": 0.0, "band_gap_with_spin_orbit_eV": 0.45, "dimensions_of_bonding": 3, "is_polar": false, "nearest_neighbours_Å": {"Nb–O": 2.01, "Np–O": 2.33, "Ba–O": 2.74}, "neighbours": {"Ba": "12 O at 2.74 to 3.39 Å [distorted BaO₁₂ cuboctahedron]", "Np": "6 O (4 at 2.33 and 2 at 2.35 Å) [NpO₆ octahedron, angles 87 to 93°]", "Nb": "6 O at 2.01 Å [NbO₆ octahedron]", "O1": "1 Nb at 2.01 Å, 1 Np at 2.35 Å and 3 Ba (1 at 2.74 and 2 at 3.05 Å)", "O2": "1 Nb at 2.01 Å, 1 Np at 2.33 Å and 4 Ba (2 at 2.78 to 2.83 and 2 at 3.23 to 3.35 Å)"}, "shortest_distances_of_other_pairs_Å": {"Ba–Nb": 3.69, "Ba–Np": 3.71}, "lowest_mixture_of_other_formulas": [{"formula": "BaNbO3", "space_group": "Pm-3m", "share_of_atoms": 0.5, "formation_energy_eV_per_atom": -3.205, "structure_is_from": "the Materials Project"}, {"formula": "BaNpO3", "space_group": "Pnma", "share_of_atoms": 0.5, "formation_energy_eV_per_atom": -3.444, "structure_is_by_analogy": true}], "energy_above_that_mixture_meV_per_atom": 25}, "structure": {"cell": {"a": 10.468, "b": 6.036, "c": 6.12, "beta": 124.91}, "sites": [["Ba", "4i", 0.2469, 0, 0.7389], ["Np", "2a", 0, 0, 0], ["Nb", "2d", 0, 0.5, 0.5], ["O", "4i", 0.2702, 0, 0.2083], ["O", "8j", 0.0356, 0.2656, 0.3075]], "relaxed_in": "r²SCAN+U (U = 1 eV on Np)", "before_relaxation": {"source": "a calculated one, made by putting other elements into a structure from the Materials Project or the Crystallography Open Database and relaxing it with the learned potential PET-OMat", "space_group": "C2/m", "cell": {"a": 10.501, "b": 6.063, "c": 6.09, "beta": 125.25}, "sites": [["Ba", "4i", 0.2495, 0, 0.7485], ["Np", "2a", 0, 0, 0], ["Nb", "2d", 0, 0.5, 0.5], ["O", "4i", 0.2598, 0, 0.2282], ["O", "8j", 0.0162, 0.2593, 0.2761]]}}, "notes_on_the_results": {"notes": ["Through its 12 O, Ba shares faces with 6 Ba, 4 Np and 4 Nb, and corners with 12 Ba. Through its 6 O, Np shares faces with 8 Ba, and corners with 6 Nb. Through its 6 O, Nb shares faces with 8 Ba, and corners with 6 Np.", "Occupations of the f shells' natural orbitals, out of 1 for each spin, with U = 1 eV on Np: Np, majority 0.98, 0.97, 0.96, 0.95, 0.06 × 2, 0.02 and minority 0.06, 0.05 × 2, 0.02 × 3, 0.00. These 5f orbitals are found without spin–orbit coupling, which would mix them, so the real states are combinations of them.", "The electrons with a U may settle in several states, and this is the lowest that a search found in this cell.", "Spin–orbit coupling changes the gap by at most a third, and on average narrows the direct gaps by under a third of the least one, so the bands are taken not to be inverted by it."]}, "run_times": {"relaxation_and_ground_state": ["The learned potential PET-OMat, first guess at the structure, which DFT may not use (10 atoms): 7 s on 4 vCPUs (AMD EPYC).", "r²SCAN+U single point, 9 runs (spin-polarised): from 27 s (10 atoms, 72 k-points, light settings) to 2.0 min (10 atoms, 4×4×4 k-mesh) on 4 vCPUs (Intel Xeon), summing to 12 min.", "r²SCAN+U single point, 4 runs (spin-polarised): from 17 s (20 atoms, 32 k-points, light settings) to 2.4 min (20 atoms, 108 k-points) on 16 vCPUs, summing to 4.4 min.", "r²SCAN+U search for the lowest filling of the orbitals, 2 runs (spin-polarised, light settings): 86 s (20 atoms, 15 k-points) and 4.7 min (10 atoms, 16 k-points) on 4 vCPUs (Intel Xeon).", "r²SCAN+U relaxation, with its SCF unconverged (10 atoms, 6×6×6 k-mesh, spin-polarised, 3 steps): 4.6 min on 16 vCPUs (Intel Xeon).", "r²SCAN+U relaxation (10 atoms, 6×6×6 k-mesh, spin-polarised, 11 steps): 6.5 min on 16 vCPUs (AMD EPYC).", "r²SCAN+U single point with band energies, 3 runs (20 atoms, spin-polarised): from 29 s (32 k-points, bands at 11 k-points) to 1.7 min (108 k-points, bands at 140 k-points) on 16 vCPUs (Intel Xeon), summing to 3.8 min.", "r²SCAN+U+SOC single point with band energies, 2 runs (20 atoms, 32 k-points): 15 min (bands at 11 k-points) and 26 min (with a search for the band edges over many further k-points) on 16 vCPUs (Intel Xeon).", "Together these used 17 vCPU-hours."]}}